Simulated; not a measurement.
{"formula": "Li2CdGeS4", "space_group": "Pmn2_1", "property": "the gap in a hybrid made for molecules, with unscreened exchange at long range", "method": {"name": "a long-range corrected hybrid, starting from the crystal as relaxed in r²SCAN", "program": "dft", "settings": {"hybrid": "LC-wPBE"}, "run_in": "LC-ωPBE", "as_run": ["The DFT code calculated the crystal as relaxed in r²SCAN, with no atom moved, in LC-ωPBE, which has no exact exchange at short range and 100% at long range, on PBE."], "in_general": "CAM-B3LYP (Yanai et al., 2004) and LC-ωPBE (Vydrov and Scuseria, 2006) lack a crystal's screening. Spin–orbit coupling and zero-point motion are left out. Allowing for those, in our tests CAM-B3LYP's gaps were 1 to 3 eV too wide in semiconductors and main-group oxides, and LC-ωPBE's 4 to 5, reaching 5 and 7 with partly filled d shells. CAM-B3LYP was within about 1 eV in alkali halides and alkaline-earth fluorides. The DFT code gives the levels and the moments. Our own scripts find the band edges, taking levels between the k-mesh's points from a like hybrid of shorter range."}, "notes": ["The DFT code calculated the crystal as relaxed in r²SCAN, with no atom moved, in LC-ωPBE, which has no exact exchange at short range and 100% at long range, on PBE."], "structure": {"cell": {"a": 7.775, "b": 6.856, "c": 6.403}, "sites": [["Li", "4b", 0.2462, 0.1703, 0], ["Cd", "2a", 0, 0.3513, 0.4987], ["Ge", "2a", 0, 0.6738, 1.001], ["S", "2a", 0, 0.365, 0.8981], ["S", "2a", 0, 0.6926, 0.3473], ["S", "4b", 0.2289, 0.8319, 0.8797]], "relaxed_in": "r²SCAN", "starting_structure": "a measured one from the Crystallography Open Database"}, "values": {"band_gap_by_LC-ωPBE_in_eV": 8.48}, "notes_on_the_results": {"notes": ["Band gap (LC-ωPBE): 8.48 eV, direct, at Γ. r²SCAN's own gap is 2.83 eV, and direct."]}, "run_times": {"this_calculation": ["LC-ωPBE single point (16 atoms, 36 k-points): 67 s on 16 vCPUs (AMD EPYC).", "The DFT code, double-range-separated hybrid single point with band energies (16 atoms, 36 k-points, bands at 8 k-points): 5.7 min on 16 vCPUs (Intel Xeon).", "Together these used 1.8 vCPU-hours."]}}